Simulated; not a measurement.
{"formula": "Rb2SeI2Cl4", "space_group": "I4/m", "property": "point defect", "of": {"defect": "Ba on Rb's site"}, "method": {"name": "r²SCAN+rVV10 supercell at one k-point, searched from several starting structures in PBEsol, corrected for its size, and set against HSE06's band edges", "program": "VASP 6.6.1, with our DFT code for the band edges and the permittivity, and pydefect 0.10.1 for the correction"}, "notes": ["Charges from +1 to −1 were calculated, in a supercell of 54 atoms whose images lie 12.6 Å apart. There, at one mean-value k-point, away from Γ, VASP relaxed ten defect structures with PBEsol, and then, with r²SCAN+rVV10, the best at each charge that the defect held. A relaxation stops, often at its first step in the second functional, once it is predicted to gain under 4 meV more in the first or 8 meV in the second, and that gain is counted. One that runs out of steps may have up to 50 meV left. The size correction (after Kumagai and Oba) uses a static permittivity of 8.0 to 11.1 by axis.", "Only the nearest neighbours are listed, so longer bonds may be left out.", "The remaining notes are on the crystal's structure and ground state.", "The gap of a halide in r²SCAN+rVV10 is typically 25 to 35% too narrow, by our tests.", "With spin–orbit coupling a gap in r²SCAN+rVV10 is usually too narrow, so it needn't be nearer the real one than the gap without."], "caution": "Some of these results are doubtful; see the notes after them.", "structure": {"cell": {"a": 7.555, "c": 10.117}, "sites": [["Rb", "4d", 0, 0.5, 0.25], ["Se", "2a", 0, 0, 0], ["I", "4e", 0, 0, 0.2762], ["Cl", "8h", 0.2048, 0.2466, 0]], "relaxed_in": "r²SCAN+rVV10", "starting_structure": "a calculated one, made by putting other elements into a structure from the Materials Project or the Crystallography Open Database and relaxing it with the learned potential PET-OMat"}, "values": {"stable_charges": null, "transition_levels": null, "formation_energy_with_fermi_level_at_valence_band_top_eV": null, "formation_energy_with_fermi_level_in_mid_gap_eV": null}, "ground_state": {"method": "r²SCAN+rVV10", "program": "our DFT code", "energy_above_hull_meV_per_atom": 37, "magnetic_order": "none"}, "notes_on_the_results": {"notes": ["The band edges are HSE06's, by our DFT code, 2.0 eV apart. Aligned by the mean electrostatic potential, HSE06's valence-band top lies 0.18 eV below r²SCAN+rVV10's, and its conduction-band bottom 0.20 eV above r²SCAN+rVV10's, whose gap is 1.62 eV with the supercell's settings. These values leave out spin–orbit coupling, which narrows the ground state's gap by 0.18 eV. Unless it is said below, a deep level stays put while those edges move, so its depth changes by that edge's shift.", "The defect's levels aren't settled, since at a charge of −1 the whole cell rearranged. Started from the same rearrangement, the perfect supercell gains nothing that matters in PBEsol, so the rearrangement is the defect's own, and reaches too far for this cell.", "The study goes on without counting those runs of the defect, so none of the numbers below is settled. That leaves no calculated state at a charge of −1, though one there may be stable. It may lie far lower, so any formation energy below may be far too high, and any charge beyond those that were calculated is a guess. As the Fermi level rises through the gap, the defect's charge goes from +1 to 0. (+1/0) lies 1.27 eV above the valence-band top and 0.73 eV below the conduction-band bottom: its electron traps itself on and around one Se (one with 4 Cl and 2 I neighbours). That comes from the closed shell's own orbital, counted from the band edge, which avoids the self-interaction that spreads such a carrier. This level moves with that edge, so HSE06's shift is no part of its depth.", "At a charge of +1, it has 8 Cl at 3.29 to 3.92 Å and 4 I at 3.68 to 3.81 Å, where Rb had 8 Cl at 3.53 to 3.85 Å and 4 I at 3.79 Å. At a charge of 0 the defect has the trapped electron. 43% of its orbital is on one Se, with 40% in all on two Cl nearby. The Se's 4 bonds to Cl, of 2.39 to 2.47 Å, change by between −0.01 and +0.40 Å, and its 2 bonds to I, of 2.78 to 2.81 Å, shorten by between 0.00 and 0.04 Å.", "Formation energy, not settled: 1.03 eV with the Fermi level in mid-gap (0.03 eV at the valence-band top and 1.30 eV at the conduction-band bottom), with chemical potentials, counted from the elements at 0 K, of −7.33 eV for Ba and −3.68 eV for Rb, in equilibrium with solid RbCl from the Materials Project, solid SeI₃ from OQMD, solid Rb₂SeCl₆ from the Materials Project and solid Rb₂BaCl₄ from the Materials Project. By these energies the crystal can't form from Cl₂ and I₂ at 1000 K and 1 bar (−1.20 eV for Cl and −1.06 eV for I), so, of the growths that its competing phases allow, the one that needs the least of those gases is taken, whether or not it is the best. These energies put the crystal 37 meV per atom above its competing phases of other formulas, so it is taken as level with them, which narrows the chemical potentials' range or fixes them.", "At a charge of 0 the defect can capture a hole from the valence-band top, which frees 1.27 eV. Its luminescence isn't settled, since its levels aren't, so these numbers are only for information. The atoms then move, by 11.3 amu^½ Å in mass-weighted distance, and give 0.88 eV to phonons, so the emission peaks at 0.39 eV. Of that relaxation, 0.14 eV is the correction for the cell's size, mostly for the ions' polarisation beyond it. The motion and its forces are only those within the cell. By the forces that set off that motion, the phonons' mean energy is 15 meV, and so the Huang–Rhys factor is 58. That makes the band 0.27 eV wide at half its height in the cold, and 0.51 eV at 300 K. The two states' parabolas cross 0.04 eV up, which is the classical barrier to capture without light. Any error in HSE06's gap passes into these energies.", "At a charge of −1 at least one starting structure didn't settle, or rearranged the whole cell, and is left out.", "These further numbers aren't settled. A state at a charge of −1 isn't counted, since the whole cell rearranged. If it is counted, then by r²SCAN+rVV10's own states, at +1, 0 and −1, without the trapped one, (+1/−1) lies 0.43 eV below the conduction-band bottom."], "on_the_method": {"known_error": "Twenty donors' levels were 0.15 eV from measured ones on average, but the seven deeper than 0.1 eV were 0.4 off and the worst 1.4; formation energies were 0.5 eV off for Schottky and Frenkel pairs, nearly all in halides, and a like calculation of neutral oxygen vacancies was 0.8 eV off."}}, "run_times": {"this_property": ["Our DFT code, r²SCAN single point, 2 runs (9 atoms): 6 s (3×3×3 k-mesh) and 9 s (5×5×5 k-mesh) on 4 vCPUs (Intel Xeon).", "Our DFT code, r²SCAN single point with band energies, 3 runs (9 atoms): from 11 s (3×3×3 k-mesh, bands at 46 k-points) to 15 s (4×4×4 k-mesh, bands at 4 k-points) on 4 vCPUs (Intel Xeon), summing to 37 s.", "Our DFT code, HSE06 single point with band energies (9 atoms, 3×3×3 k-mesh, bands at 4 k-points): 43 s on 16 vCPUs (Intel Xeon).", "Our DFT code, r²SCAN DFPT Γ-point phonons, permittivity and Born charges with their ground state (9 atoms, 4×4×4 k-mesh, 6×6×6 k-mesh for the density and further k-points of its own for the field's response): 74 s on 16 vCPUs (Intel Xeon).", "pydefect, finite-size charge corrections, 17 runs: 1 to 4 s each on 4 vCPUs (AMD EPYC), summing to 37 s.", "Its runs, timed or not, include those on the perfect crystal, and any on an element, but not those behind its hull of competing phases."]}}